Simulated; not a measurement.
{"formula": "In2GeSe", "space_group": "I-42d", "property": "Bader charges", "method": {"name": "r²SCAN+rVV10, with Bader's analysis of the density", "program": "our DFT code", "known_error": "In our tests on over 100 crystals, our DFT code's and VASP's mean charges of an element differed by 0.01 e in the median, and by about 0.3 e at most, in perchlorates, where our DFT code's match a calculation with all the electrons."}, "notes": ["A Bader charge is not an oxidation state: in a salt it's usually smaller, and in an alloy it also counts how the atoms share the space.", "Our own script averages the atoms' charges, and gives any maximum of the density on a bond between two like atoms of a non-metal or metalloid to those atoms."], "caution": "The crystal's structure or ground state is in some doubt; see the notes after the results.", "structure": {"cell": {"a": 6.122, "c": 12.458}, "sites": [["In", "8d", 0.2283, 0.25, 0.125], ["Ge", "4a", 0, 0, 0], ["Se", "4b", 0, 0, 0.5]], "relaxed_in": "r²SCAN+rVV10", "starting_structure": "a calculated one from the Alexandria database"}, "values": {"mean_charges_e": {"In": 0.71, "Ge": -0.54, "Se": -0.88}, "mean_basin_volumes_Å3": {"In": 25.4, "Ge": 30.4, "Se": 35.4}}, "ground_state": {"method": "r²SCAN+rVV10", "program": "our DFT code", "energy_above_hull_meV_per_atom": 15, "magnetic_order": "none"}, "notes_on_the_results": {"notes": ["The remaining notes are on the crystal's structure and ground state.", "In r²SCAN+rVV10, a gap as narrow as this crystal's is often half the real one, or less."]}, "run_times": {"this_property": ["Our DFT code, r²SCAN+rVV10 single point with Bader charges (8 atoms, 200 k-points): 19 s on 4 vCPUs (AMD EPYC)."]}}